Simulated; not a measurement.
{"formula": "CaCo2O4", "space_group": "I4_1/a", "property": "Bader charges", "method": {"name": "r²SCAN+U (U = 2.3 eV on Co), with Bader's analysis of the density", "program": "our DFT code", "known_error": "In our tests on over 100 crystals, our DFT code's and VASP's mean charges of an element differed by 0.01 e in the median, and by about 0.3 e at most, in perchlorates, where our DFT code's match a calculation with all the electrons."}, "notes": ["A Bader charge is not an oxidation state: in a salt it's usually smaller, and in an alloy it also counts how the atoms share the space.", "Our own script averages the atoms' charges, and gives any maximum of the density on a bond between two like atoms of a non-metal or metalloid to those atoms.", "The remaining notes are on the crystal's structure and ground state.", "In our tests on oxides, the gap in r²SCAN with a U missed measured ones by 0.5 eV on average, and was about as often too wide as too narrow.", "r²SCAN+U can choose the wrong magnetic order, or give one to a crystal that really has none."], "caution": "The crystal's structure or ground state is in some doubt; see the notes after the results.", "structure": {"origin_choice": 2, "cell": {"a": 5.696, "c": 9.538}, "sites": [["Ca", "4a", 0, 0.25, 0.125], ["Co", "8d", 0, 0, 0.5], ["O", "16f", 0.1335, 0.0246, 0.3217]], "relaxed_in": "r²SCAN+U (U = 2.3 eV on Co)", "starting_structure": "a calculated one from the Materials Project"}, "values": {"mean_charges_e": {"Ca": 1.62, "Co": 1.46, "O": -1.14}, "mean_basin_volumes_Å3": {"Ca": 11.2, "Co": 8.9, "O": 12.1}}, "ground_state": {"method": "r²SCAN+U", "program": "our DFT code", "energy_above_hull_meV_per_atom": 103, "magnetic_order": "antiferromagnetic"}, "notes_on_the_results": {"notes": ["The remaining notes are on the crystal's structure and ground state.", "The crystal lies 103 meV per atom above another structure of this formula, one from the Materials Project in space group Pmmn.", "Another structure of this formula, one from the Materials Project in space group Pnma, lies 64 meV per atom below the crystal."]}, "run_times": {"this_property": ["Our DFT code, r²SCAN+U single point with Bader charges (14 atoms, 245 k-points, spin-polarised): 49 s on 16 vCPUs (Intel Xeon)."]}}